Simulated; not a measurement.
{"formula": "Cs2SrNpO6", "space_group": "Fm-3m", "property": "electric field gradients and quadrupole couplings", "method": {"name": "r²SCAN", "program": "dft", "known_error": "In our tests on 74 crystals, none a known magnet or with a U, 83 quadrupole couplings lay typically 10% from the measured ones, but small ones can be far off, and in four salts with nearly degenerate d orbitals Fe's Mössbauer splittings were mostly 1.6 to 3 times too large."}, "notes": ["The gradients are for atoms at rest. Vzz is the tensor's principal value of largest size. A coupling is the size of eQVzz/h, for the isotope's tabulated quadrupole moment Q (Stone, IAEA, INDC(NDS)-0833, 2021).", "Spin–orbit coupling is left out, which can move the gradients at and beside Np. In our tests it moved some heavy elements' by next to nothing, and Bi's in Bi₂Se₃ by over half.", "The gradients are those of the magnetic state, whose order, uneven filling of the orbitals or slight distortion can give a site a gradient or an asymmetry that the structure's symmetry forbids. Where it makes a site's atoms differ, the largest is given. An NQR line leaves out the hyperfine field of that order, which would split it.", "The remaining notes are on the crystal's structure and ground state.", "Without a U, r²SCAN can turn an insulating oxide or halide with moments into a metal.", "r²SCAN can give a metal moments that are too large, or that the real one lacks, and can choose the wrong order."], "caution": "The crystal's structure or ground state is in some doubt; see the notes after the results.", "structure": {"cell": {"a": 9.04}, "sites": [["Cs", "8c", 0.25, 0.25, 0.25], ["Sr", "4a", 0, 0, 0], ["Np", "4b", 0.5, 0.5, 0.5], ["O", "24e", 0.2795, 0, 0]], "relaxed_in": "r²SCAN", "starting_structure": "a calculated one from the Alexandria database"}, "values": {"sites": {"Cs": {"Vzz_1e21_V_per_m2": 0.0}, "Sr": {"Vzz_1e21_V_per_m2": 0.0}, "Np": {"Vzz_1e21_V_per_m2": 0.0}, "O": {"Vzz_1e21_V_per_m2": 4.29, "asymmetry": 0.0, "Vzz_axis": "along ⟨100⟩ (towards a neighbouring Np)", "isotope": "17O", "quadrupole_coupling_size_MHz": 2.65, "highest_NQR_line_MHz": 0.796}}}, "ground_state": {"method": "r²SCAN", "program": "dft", "energy_above_hull_meV_per_atom": 95, "magnetic_order": "ferromagnetic", "kind_of_order_is_decided_in_this_method": false}, "notes_on_the_results": {"notes": ["Among the atoms of O, Vzz lies along 3 different directions.", "By Löwdin's projections, O's p orbital along the axis of Vzz holds 1.47 electrons, and the two across it 1.60 each on average. These counts move charge from anions to cations, so they compare only between sites with like neighbours, and to about 0.03 electron. In our tests an imbalance of under 0.2 electron followed the gradient poorly.", "The remaining notes are on the crystal's structure and ground state.", "The magnetic order is undecided, since the lowest states are too close to rank with confidence.", "Spin–orbit coupling takes the ground state's density of states at the Fermi level from 1.06 to 0.79 per eV per atom. So large a change may come from a sharp peak, and is then unreliable."]}, "run_times": {"this_property": ["r²SCAN single point with electric field gradients, 2 runs (10 atoms, spin-polarised): 20 s (1,024 k-points) and 28 s (13×13×13 k-mesh) on 16 vCPUs (Intel Xeon).", "r²SCAN single point (10 atoms, 8×8×8 k-mesh, spin-polarised): 51 s on 4 vCPUs (Intel Xeon).", "Together these used 16 vCPU-minutes."]}}